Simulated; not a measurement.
{"formula": "Mg2UO2(PO4)2", "space_group": "C2/m", "property": "electric field gradients and quadrupole couplings", "method": {"name": "r²SCAN", "program": "dft", "known_error": "In our tests on 74 crystals, 83 quadrupole couplings of various elements lay typically 10% from the measured ones, and within 25% four times in five, though small ones can be far off."}, "notes": ["The gradients are for atoms at rest. Vzz is the tensor's principal value of largest size. A coupling is the size of eQVzz/h, for the isotope's tabulated quadrupole moment Q (Stone, IAEA, INDC(NDS)-0833, 2021). A site's number counts its element's sites in the structure's order. The gradients are calculated with harder PAW data than usual, which can change the gradients at elements other than U by about a tenth.", "Spin–orbit coupling is left out, which can move the gradients at and beside U. In our tests it moved some heavy elements' by next to nothing, and Bi's in Bi₂Se₃ by over half.", "The remaining notes are on the crystal's structure and ground state.", "Where empty 5f levels set the gap, that in r²SCAN can be far narrower than a hybrid functional's, and we haven't tested it against measurement.", "With spin–orbit coupling a gap in r²SCAN is usually too narrow, so it needn't be nearer the real one than the gap without."], "structure": {"cell": {"a": 13.895, "b": 5.666, "c": 5.153, "beta": 110.18}, "sites": [["Mg", "4e", 0.25, 0.25, 0], ["U", "2a", 0, 0, 0], ["P", "4i", 0.3666, 0, 0.6125], ["O", "4i", 0.1237, 0, 0.9267], ["O", "4i", 0.2901, 0, 0.7679], ["O", "4i", 0.3123, 0, 0.2996], ["O", "8j", 0.0648, 0.2792, 0.3047]], "relaxed_in": "r²SCAN", "starting_structure": "a guess, made by putting other elements into another crystal's structure, and relaxing or resizing it with learned potentials"}, "values": {"sites": {"Mg": {"Vzz_1e21_V_per_m2": 1.99, "asymmetry": 0.38, "isotope": "25Mg", "quadrupole_coupling_size_MHz": 9.6, "highest_NQR_line_MHz": 2.8}, "U": {"Vzz_1e21_V_per_m2": 65.6, "asymmetry": 0.35, "Vzz_axis": "towards a neighbouring O"}, "P": {"Vzz_1e21_V_per_m2": -1.32, "asymmetry": 0.47}, "O1": {"Vzz_1e21_V_per_m2": 2.57, "asymmetry": 0.61, "isotope": "17O", "quadrupole_coupling_size_MHz": 1.59, "highest_NQR_line_MHz": 0.449}, "O2": {"Vzz_1e21_V_per_m2": 8.9, "asymmetry": 0.36, "isotope": "17O", "quadrupole_coupling_size_MHz": 5.51, "highest_NQR_line_MHz": 1.61}, "O3": {"Vzz_1e21_V_per_m2": 9.03, "asymmetry": 0.37, "isotope": "17O", "quadrupole_coupling_size_MHz": 5.59, "highest_NQR_line_MHz": 1.64}, "O4": {"Vzz_1e21_V_per_m2": 8.85, "asymmetry": 0.21, "isotope": "17O", "quadrupole_coupling_size_MHz": 5.48, "highest_NQR_line_MHz": 1.63}}}, "ground_state": {"method": "r²SCAN", "program": "dft", "energy_above_hull_meV_per_atom": 0, "magnetic_order": "none"}, "run_times": {"this_property": ["r²SCAN single point with electric field gradients (15 atoms, 200 k-points, 800 eV cutoff): 52 s on 4 vCPUs (Intel Xeon)."]}}